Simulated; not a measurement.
{"formula": "TaNbMo4", "space_group": "Cmmm", "property": "orbital make-up of the electronic states", "method": {"name": "r²SCAN, with Löwdin's projections of the states", "program": "our DFT code", "known_error": "In our tests on 61 crystals, our DFT code and VASP agreed within 0.05 eV on a centre and 1 point on a share nine times in ten, but another choice of orbitals often changes a share by 10 to 60% of itself, and typically moves a centre by 0.1 eV, or by 0.3 for an early metal's d and 0.7 for a metal's p."}, "notes": ["Our DFT code projects the states on free atoms' orbitals, made orthogonal by Löwdin's method, and our own script averages over energy, so counts and shares are approximate.", "A shell's centre is the mean energy of the middle 80% of its filled states, over all its element's atoms, and its marks are the means around their 10% and 90% points. Its count includes its share of the bonds, so a formally empty shell has one too.", "Energies are from the Fermi level, and states are counted down to −17 eV. A shell may have gaps between its marks, so its centre is a mean and needn't be a level. Weight in a distant band can pull a mark far out, and the centre too.", "Densities of states are of both spins, and are converged to about 5%, except beside narrow peaks and in dips. Those at the Fermi level are averaged over about 0.1 eV, so beside a steep edge they take in its tail.", "The rest of the states lies in shells that aren't named, such as most elements' outer s, or in no orbital, as between the atoms. Most metals' empty p shells aren't projected on, so their neighbours' counts and shares take in part of that weight.", "These states are calculated without spin–orbit coupling, which would split Ta 5d."], "values": {"filled_shells": {"Ta 5d": {"electrons_per_atom": 3.8, "centre_eV": -2.38, "lower_mark_eV": -4.2, "upper_mark_eV": -0.7}, "Nb 4d": {"electrons_per_atom": 4.1, "centre_eV": -2.4, "lower_mark_eV": -4.3, "upper_mark_eV": -0.8}, "Mo 4d": {"electrons_per_atom": 5.2, "centre_eV": -2.45, "lower_mark_eV": -4.2, "upper_mark_eV": -0.9}}, "states_at_the_fermi_level_per_eV_per_atom": 0.41, "mean_states_per_eV_per_atom_in_ranges_from_the_fermi_level": {"−1.5 to 0 eV": 1.03, "−0.3 to 0 eV": 0.42, "0 to 0.3 eV": 0.44, "0 to 1.5 eV": 0.62}, "shares_at_the_fermi_level_percent": {"Mo 4d": 52, "Nb 4d": 14, "Ta 5d": 13, "the rest": 21}, "states_at_the_fermi_level_per_eV_per_atom_of_its_element": {"Ta 5d": 0.32, "Nb 4d": 0.35, "Mo 4d": 0.32}}, "structure": {"cell": {"a": 4.509, "b": 9.629, "c": 4.514}, "sites": [["Ta", "2a", 0, 0, 0], ["Nb", "2c", 0.5, 0, 0.5], ["Mo", "4i", 0, 0.3292, 0], ["Mo", "4j", 0, 0.1705, 0.5]], "relaxed_in": "r²SCAN", "starting_structure": "a calculated one from the Alexandria database"}, "ground_state": {"method": "r²SCAN", "program": "our DFT code", "energy_above_hull_meV_per_atom": 0, "magnetic_order": "none"}, "notes_on_the_results": {"notes": ["Within 1.5 eV of the Fermi level the density of states, per eV and atom and averaged over about 0.1 eV, is highest (1.67) at −1.15 eV. It stays above half of that from −2.88 to −0.63 eV, which reaches beyond those 1.5 eV. Within 1.5 eV of the Fermi level it is lowest (0.40) at −0.05 eV."]}, "run_times": {"this_property": ["Our DFT code, r²SCAN single point with density of states (6 atoms, 648 k-points, 3,840-point k-mesh for the density of states): 17 s on 16 vCPUs (AMD EPYC)."]}}